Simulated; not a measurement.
{"material": "Hg₀.₂₅Zn₀.₇₅S₀.₀₆₂₅Te₀.₉₃₇₅/AlSb on InAs(110)", "family": "junctions between semiconductors of different families", "design": {"substrate": "InAs", "face": "110", "first": "Hg0.25Zn0.75S0.0625Te0.9375", "second": "AlSb"}, "junction": "Hg₀.₂₅Zn₀.₇₅S₀.₀₆₂₅Te₀.₉₃₇₅/AlSb on InAs(110)", "substrate": "InAs", "face": "110", "method": "VASP. Each layer is strained to the substrate's lattice and relaxed in r²SCAN+rVV10. Its band edges are HSE06's, plus the shift that spin–orbit coupling gives the valence edge in r²SCAN. A superlattice of the two, relaxed in r²SCAN, lines them up. An alloy's conduction edge is the centre of its lowest unfolded valley. Its valence edge comes from the centre of its cell's three top levels, split again by the standard three-band formula, with its parents' calculated splitting under this strain and the cell's own strength of spin–orbit coupling.", "check_against_measurements": {"summary": "Against 14 measured junctions between families, the barrier for holes missed by 0.38 eV on average and by up to 0.75. Ten have germanium or its tin alloy as one side, six of them from one laboratory, and all ten steps came out too large in size. Only two join a III–V to a II–VI, and both came out about 0.2 eV too small. The other two, with silicon and copper chloride, came out 0.6 eV too small, and silicon-rich layers were left out of these rules after that was seen. Ten were measured on (001), where the offset depends on the interface's make-up, and all were calculated on (110). Barriers for electrons missed by 0.34 on average, their changes were no better than predicting none, and the gaps weren't scored.", "properties": {"barrier for holes": {"bar": "missed, with values 0.38 eV off on average against a bar of 0.34, though its error in a change is 0.17 where predicting no change has 0.49", "least_change_taken_as_resolved": "0.65 eV"}}, "failed": {"barrier for electrons": "an error in a change of 0.34 eV, against a bar of 0.17 and 0.33 for predicting no change"}}, "limits": "The atoms are at rest and the interfaces abrupt. Each layer is taken as coherent and uniform, whether or not it could be grown so. This method's gaps are mostly too small, by up to about 0.3 eV in cubic III–V compounds, 0.5 in cubic II–VI ones and 0.9 in ZnO, so it can close a narrow gap that is really open. Real interfaces between families mix and dope each other, which is left out. Against the centre of the top levels in cells of 256 atoms, in r²SCAN without spin–orbit coupling, an alloy's valence edge was mostly within 0.04 eV, but up to 0.12 too low in alloys of very unlike anions, whose highest, partly localised level lay up to 0.18 above it. The small cell also mixes the valleys, so the conduction edge can lie 0.3 eV above the cell's lowest level, and is then uncertain by about 0.1.", "definition": "A barrier is the step in energy that a carrier meets in passing from the first layer into the second, as the mean of the superlattice's two interfaces. For electrons it is the second layer's conduction edge less the first's, and for holes the first layer's valence edge less the second's.", "barriers_eV": {"HSE06": {"electrons": 0.383, "holes": -0.294}, "HSE06 with spin–orbit coupling": {"electrons": 0.383, "holes": -0.248}}, "alignment_as_calculated": "of type II, with electrons in the first layer and holes in the second, whose edges lie 0.98 eV apart, though its smaller barrier is near enough to zero for the method's error to change the type", "first_layer": {"material": "Hg0.25Zn0.75S0.0625Te0.9375", "cell": "one special quasirandom structure of 32 atoms", "unstrained_a_by_Vegards_law_A": 6.156, "mean_strain_in_plane_percent": -1.14, "strain_along_growth_axis_percent": 0.94, "mean_tensile_stress_in_plane_GPa": -0.9, "mean_bond_lengths_A": {"Hg–S": 2.64, "Hg–Te": 2.789, "Zn–S": 2.375, "Zn–Te": 2.634}, "band_gap_eV": {"HSE06": 1.462, "HSE06 with spin–orbit coupling": 1.227}, "HSE06_valleys_above_conduction_edge_eV": {"Γ": [0.0], "L": [0.86, 0.83, 0.65, 0.63], "X": [1.28, 1.26, 1.13], "Δ": [1.3, 1.28, 1.15]}, "splitting_of_top_two_valence_bands_from_its_parents_under_this_strain_eV": 0.077, "small_cells_own_highest_level_above_the_valence_edge_eV": 0.018, "structure_before_relaxing": {"cell_A": [[8.607, 0.0, 0.0], [0.0, 12.172, 0.0], [0.0, 0.0, 8.766]], "symbols": ["Hg", "Te", "Zn", "Te", "Zn", "S", "Zn", "Te", "Hg", "Te", "Hg", "Te", "Zn", "Te", "Zn", "Te", "Hg", "Te", "Zn", "Te", "Zn", "Te", "Zn", "Te", "Zn", "Te", "Zn", "Te", "Zn", "Te", "Zn", "Te"], "positions_A": [[0.0, 0.0, 1.096], [0.0, 1.522, 3.287], [2.152, 3.043, 3.287], [2.152, 4.564, 1.096], [0.0, 0.0, 5.479], [0.0, 1.522, 7.67], [2.152, 3.043, 7.67], [2.152, 4.564, 5.479], [0.0, 6.086, 1.096], [0.0, 7.608, 3.287], [2.152, 9.129, 3.287], [2.152, 10.65, 1.096], [0.0, 6.086, 5.479], [0.0, 7.608, 7.67], [2.152, 9.129, 7.67], [2.152, 10.65, 5.479], [4.303, 0.0, 1.096], [4.303, 1.522, 3.287], [6.455, 3.043, 3.287], [6.455, 4.564, 1.096], [4.303, 0.0, 5.479], [4.303, 1.522, 7.67], [6.455, 3.043, 7.67], [6.455, 4.564, 5.479], [4.303, 6.086, 1.096], [4.303, 7.608, 3.287], [6.455, 9.129, 3.287], [6.455, 10.65, 1.096], [4.303, 6.086, 5.479], [4.303, 7.608, 7.67], [6.455, 9.129, 7.67], [6.455, 10.65, 5.479]]}, "structure_after_relaxing": {"cell_A": [[8.607, 0.0, 0.0], [0.0, 12.172, 0.0], [0.0, 0.0, 8.788]], "symbols": ["Hg", "Te", "Zn", "Te", "Zn", "S", "Zn", "Te", "Hg", "Te", "Hg", "Te", "Zn", "Te", "Zn", "Te", "Hg", "Te", "Zn", "Te", "Zn", "Te", "Zn", "Te", "Zn", "Te", "Zn", "Te", "Zn", "Te", "Zn", "Te"], "positions_A": [[-0.038, 0.167, 0.974], [-0.005, 1.596, 3.404], [2.15, 3.093, 3.34], [2.219, 4.399, 1.054], [-0.032, 0.187, 5.67], [-0.012, 1.626, 7.563], [1.979, 2.936, 7.624], [2.123, 4.558, 5.524], [-0.0, 6.096, 1.06], [-0.086, 7.575, 3.41], [2.19, 9.178, 3.379], [2.129, 10.586, 0.975], [-0.019, 6.057, 5.51], [-0.008, 7.674, 7.555], [2.179, 9.11, 7.625], [2.128, 10.816, 5.635], [4.341, 0.091, 1.084], [4.302, 1.591, 3.423], [6.453, 3.092, 3.344], [6.4, 4.38, 1.052], [4.331, 0.033, 5.526], [4.317, 1.635, 7.569], [6.628, 2.935, 7.632], [6.476, 4.533, 5.538], [4.324, 5.994, 1.04], [4.401, 7.451, 3.29], [6.445, 9.132, 3.365], [6.475, 10.476, 1.093], [4.314, 6.029, 5.525], [4.297, 7.554, 7.673], [6.41, 9.123, 7.632], [6.472, 10.707, 5.516]]}}, "second_layer": {"material": "AlSb", "cell": "four atoms", "unstrained_a_by_Vegards_law_A": 6.165, "mean_strain_in_plane_percent": -1.28, "strain_along_growth_axis_percent": 0.83, "mean_tensile_stress_in_plane_GPa": -1.6, "mean_bond_lengths_A": {"Al–Sb": 2.654}, "band_gap_eV": {"HSE06": 1.551, "HSE06 with spin–orbit coupling": 1.362}, "HSE06_valleys_above_conduction_edge_eV": {"X": [0.13, 0.13, 0.0], "Δ": [0.12, 0.12, 0.01], "L": [0.44, 0.44, 0.24, 0.24], "Γ": [0.73]}, "r2SCAN_splitting_of_top_two_valence_bands_eV": 0.107, "structure_before_relaxing": {"cell_A": [[4.303, 0.0, 0.0], [0.0, 6.086, 0.0], [0.0, 0.0, 4.393]], "symbols": ["Al", "Sb", "Al", "Sb"], "positions_A": [[0.0, 0.0, 1.098], [0.0, 1.522, 3.295], [2.152, 3.043, 3.295], [2.152, 4.564, 1.098]]}, "structure_after_relaxing": {"cell_A": [[4.303, 0.0, 0.0], [0.0, 6.086, 0.0], [0.0, 0.0, 4.396]], "symbols": ["Al", "Sb", "Al", "Sb"], "positions_A": [[-0.0, 0.01, 1.099], [0.0, 1.511, 3.297], [2.152, 3.053, 3.297], [2.152, 4.554, 1.099]]}}, "superlattice_before_relaxing": {"cell_A": [[8.607, 0.0, 0.0], [0.0, 12.172, 0.0], [0.0, 0.0, 35.158]], "symbols": ["Hg", "Te", "Zn", "Te", "Zn", "S", "Zn", "Te", "Hg", "Te", "Hg", "Te", "Zn", "Te", "Zn", "Te", "Hg", "Te", "Zn", "Te", "Zn", "Te", "Zn", "Te", "Zn", "Te", "Zn", "Te", "Zn", "Te", "Zn", "Te", "Hg", "Te", "Zn", "Te", "Zn", "S", "Zn", "Te", "Hg", "Te", "Hg", "Te", "Zn", "Te", "Zn", "Te", "Hg", "Te", "Zn", "Te", "Zn", "Te", "Zn", "Te", "Zn", "Te", "Zn", "Te", "Zn", "Te", "Zn", "Te", "Al", "Sb", "Al", "Sb", "Al", "Sb", "Al", "Sb", "Al", "Sb", "Al", "Sb", "Al", "Sb", "Al", "Sb", "Al", "Sb", "Al", "Sb", "Al", "Sb", "Al", "Sb", "Al", "Sb", "Al", "Sb", "Al", "Sb", "Al", "Sb", "Al", "Sb", "Al", "Sb", "Al", "Sb", "Al", "Sb", "Al", "Sb", "Al", "Sb", "Al", "Sb", "Al", "Sb", "Al", "Sb", "Al", "Sb", "Al", "Sb", "Al", "Sb", "Al", "Sb", "Al", "Sb", "Al", "Sb", "Al", "Sb"], "positions_A": [[8.569, 0.167, 0.974], [8.602, 1.596, 3.404], [2.15, 3.093, 3.34], [2.219, 4.399, 1.054], [8.575, 0.187, 5.67], [8.595, 1.626, 7.563], [1.979, 2.936, 7.624], [2.123, 4.558, 5.524], [8.607, 6.096, 1.06], [8.521, 7.575, 3.41], [2.19, 9.178, 3.379], [2.129, 10.586, 0.975], [8.588, 6.057, 5.51], [8.599, 7.674, 7.555], [2.179, 9.11, 7.625], [2.128, 10.816, 5.635], [4.341, 0.091, 1.084], [4.302, 1.591, 3.423], [6.453, 3.092, 3.344], [6.4, 4.38, 1.052], [4.331, 0.033, 5.526], [4.317, 1.635, 7.569], [6.628, 2.935, 7.632], [6.476, 4.533, 5.538], [4.324, 5.994, 1.04], [4.401, 7.451, 3.29], [6.445, 9.132, 3.365], [6.475, 10.476, 1.093], [4.314, 6.029, 5.525], [4.297, 7.554, 7.673], [6.41, 9.123, 7.632], [6.472, 10.707, 5.516], [8.569, 0.167, 9.762], [8.602, 1.596, 12.191], [2.15, 3.093, 12.128], [2.219, 4.399, 9.841], [8.575, 0.187, 14.457], [8.595, 1.626, 16.35], [1.979, 2.936, 16.412], [2.123, 4.558, 14.311], [8.607, 6.096, 9.847], [8.521, 7.575, 12.197], [2.19, 9.178, 12.166], [2.129, 10.586, 9.763], [8.588, 6.057, 14.297], [8.599, 7.674, 16.343], [2.179, 9.11, 16.413], [2.128, 10.816, 14.423], [4.341, 0.091, 9.872], [4.302, 1.591, 12.211], [6.453, 3.092, 12.132], [6.4, 4.38, 9.839], [4.331, 0.033, 14.314], [4.317, 1.635, 16.356], [6.628, 2.935, 16.419], [6.476, 4.533, 14.325], [4.324, 5.994, 9.827], [4.401, 7.451, 12.078], [6.445, 9.132, 12.153], [6.475, 10.476, 9.881], [4.314, 6.029, 14.312], [4.297, 7.554, 16.46], [6.41, 9.123, 16.42], [6.472, 10.707, 14.304], [8.607, 0.01, 18.674], [8.607, 1.511, 20.872], [2.152, 3.053, 20.872], [2.152, 4.554, 18.674], [8.607, 0.01, 23.07], [8.607, 1.511, 25.268], [2.152, 3.053, 25.268], [2.152, 4.554, 23.07], [8.607, 0.01, 27.465], [8.607, 1.511, 29.663], [2.152, 3.053, 29.663], [2.152, 4.554, 27.465], [8.607, 0.01, 31.861], [8.607, 1.511, 34.059], [2.152, 3.053, 34.059], [2.152, 4.554, 31.861], [8.607, 6.096, 18.674], [8.607, 7.597, 20.872], [2.152, 9.139, 20.872], [2.152, 10.64, 18.674], [8.607, 6.096, 23.07], [8.607, 7.597, 25.268], [2.152, 9.139, 25.268], [2.152, 10.64, 23.07], [8.607, 6.096, 27.465], [8.607, 7.597, 29.663], [2.152, 9.139, 29.663], [2.152, 10.64, 27.465], [8.607, 6.096, 31.861], [8.607, 7.597, 34.059], [2.152, 9.139, 34.059], [2.152, 10.64, 31.861], [4.303, 0.01, 18.674], [4.303, 1.511, 20.872], [6.455, 3.053, 20.872], [6.455, 4.554, 18.674], [4.303, 0.01, 23.07], [4.303, 1.511, 25.268], [6.455, 3.053, 25.268], [6.455, 4.554, 23.07], [4.303, 0.01, 27.465], [4.303, 1.511, 29.663], [6.455, 3.053, 29.663], [6.455, 4.554, 27.465], [4.303, 0.01, 31.861], [4.303, 1.511, 34.059], [6.455, 3.053, 34.059], [6.455, 4.554, 31.861], [4.303, 6.096, 18.674], [4.303, 7.597, 20.872], [6.455, 9.139, 20.872], [6.455, 10.64, 18.674], [4.303, 6.096, 23.07], [4.303, 7.597, 25.268], [6.455, 9.139, 25.268], [6.455, 10.64, 23.07], [4.303, 6.096, 27.465], [4.303, 7.597, 29.663], [6.455, 9.139, 29.663], [6.455, 10.64, 27.465], [4.303, 6.096, 31.861], [4.303, 7.597, 34.059], [6.455, 9.139, 34.059], [6.455, 10.64, 31.861]]}, "superlattice_after_relaxing": {"cell_A": [[8.607, 0.0, 0.0], [0.0, 12.172, 0.0], [0.0, 0.0, 35.158]], "symbols": ["Hg", "Te", "Zn", "Te", "Zn", "S", "Zn", "Te", "Hg", "Te", "Hg", "Te", "Zn", "Te", "Zn", "Te", "Hg", "Te", "Zn", "Te", "Zn", "Te", "Zn", "Te", "Zn", "Te", "Zn", "Te", "Zn", "Te", "Zn", "Te", "Hg", "Te", "Zn", "Te", "Zn", "S", "Zn", "Te", "Hg", "Te", "Hg", "Te", "Zn", "Te", "Zn", "Te", "Hg", "Te", "Zn", "Te", "Zn", "Te", "Zn", "Te", "Zn", "Te", "Zn", "Te", "Zn", "Te", "Zn", "Te", "Al", "Sb", "Al", "Sb", "Al", "Sb", "Al", "Sb", "Al", "Sb", "Al", "Sb", "Al", "Sb", "Al", "Sb", "Al", "Sb", "Al", "Sb", "Al", "Sb", "Al", "Sb", "Al", "Sb", "Al", "Sb", "Al", "Sb", "Al", "Sb", "Al", "Sb", "Al", "Sb", "Al", "Sb", "Al", "Sb", "Al", "Sb", "Al", "Sb", "Al", "Sb", "Al", "Sb", "Al", "Sb", "Al", "Sb", "Al", "Sb", "Al", "Sb", "Al", "Sb", "Al", "Sb", "Al", "Sb", "Al", "Sb"], "positions_A": [[8.551, 0.128, 0.961], [8.605, 1.451, 3.484], [2.153, 2.931, 3.395], [2.227, 4.429, 1.179], [8.58, 0.086, 5.761], [8.598, 1.514, 7.659], [1.981, 2.828, 7.682], [2.125, 4.432, 5.569], [8.597, 6.185, 0.885], [8.507, 7.427, 3.428], [2.168, 9.021, 3.427], [2.154, 10.527, 1.053], [8.589, 5.937, 5.557], [8.601, 7.547, 7.619], [2.175, 8.996, 7.658], [2.124, 10.701, 5.671], [4.353, 0.141, 0.909], [4.304, 1.439, 3.424], [6.453, 2.928, 3.391], [6.388, 4.394, 1.151], [4.329, -0.082, 5.568], [4.316, 1.516, 7.626], [6.628, 2.823, 7.689], [6.482, 4.402, 5.58], [4.327, 6.053, 1.071], [4.409, 7.358, 3.399], [6.453, 9.008, 3.457], [6.449, 10.414, 1.202], [4.321, 5.89, 5.597], [4.299, 7.44, 7.732], [6.417, 9.005, 7.689], [6.481, 10.603, 5.587], [8.578, 0.04, 9.863], [8.606, 1.496, 12.286], [2.154, 2.984, 12.175], [2.221, 4.293, 9.898], [8.581, 0.067, 14.538], [8.599, 1.475, 16.53], [1.976, 2.928, 16.574], [2.124, 4.431, 14.375], [8.608, 5.996, 9.943], [8.523, 7.461, 12.31], [2.197, 9.063, 12.213], [2.142, 10.468, 9.811], [8.588, 5.94, 14.42], [8.605, 7.586, 16.489], [2.156, 9.136, 16.591], [2.127, 10.707, 14.48], [4.344, -0.006, 9.951], [4.303, 1.483, 12.307], [6.453, 2.984, 12.187], [6.402, 4.272, 9.898], [4.331, -0.067, 14.432], [4.31, 1.534, 16.522], [6.628, 2.92, 16.615], [6.484, 4.393, 14.407], [4.326, 5.884, 9.883], [4.408, 7.33, 12.139], [6.447, 9.019, 12.198], [6.473, 10.363, 9.937], [4.323, 5.896, 14.367], [4.302, 7.574, 16.426], [6.45, 9.147, 16.533], [6.478, 10.61, 14.331], [8.602, 0.161, 18.492], [8.602, 1.599, 20.756], [2.143, 3.145, 20.845], [2.121, 4.559, 18.607], [8.603, 0.09, 22.962], [8.603, 1.61, 25.163], [2.148, 3.156, 25.219], [2.154, 4.662, 23.027], [8.603, 0.116, 27.37], [8.605, 1.593, 29.586], [2.144, 3.146, 29.625], [2.146, 4.649, 27.425], [8.607, 0.09, 31.785], [8.603, 1.679, 33.91], [2.165, 3.164, 34.008], [2.154, 4.674, 31.814], [8.607, 6.12, 18.704], [8.604, 7.702, 20.83], [2.14, 9.254, 20.821], [2.114, 10.737, 18.624], [8.604, 6.194, 23.016], [8.604, 7.7, 25.201], [2.151, 9.235, 25.225], [2.154, 10.73, 23.03], [8.604, 6.194, 27.383], [8.606, 7.716, 29.554], [2.152, 9.251, 29.606], [2.149, 10.75, 27.409], [8.609, 6.201, 31.722], [8.608, 7.746, 33.854], [2.209, 9.164, 33.982], [2.164, 10.731, 31.821], [4.302, 0.027, 18.694], [4.302, 1.609, 20.831], [6.457, 3.148, 20.853], [6.48, 4.569, 18.624], [4.302, 0.103, 23.013], [4.301, 1.617, 25.195], [6.453, 3.156, 25.218], [6.447, 4.664, 23.032], [4.303, 0.112, 27.376], [4.303, 1.619, 29.557], [6.461, 3.147, 29.616], [6.457, 4.65, 27.42], [4.303, 0.103, 31.724], [4.309, 1.663, 33.847], [6.445, 3.168, 33.969], [6.452, 4.687, 31.792], [4.299, 6.069, 18.622], [4.299, 7.695, 20.753], [6.461, 9.255, 20.797], [6.485, 10.732, 18.587], [4.3, 6.216, 22.983], [4.3, 7.692, 25.204], [6.45, 9.236, 25.225], [6.447, 10.725, 23.019], [4.302, 6.19, 27.406], [4.301, 7.709, 29.599], [6.452, 9.251, 29.632], [6.453, 10.743, 27.421], [4.3, 6.221, 31.804], [4.304, 7.569, 34.089], [6.402, 9.162, 34.035], [6.441, 10.73, 31.862]]}, "run_times": ["r²SCAN+rVV10 relaxation of a strained layer in VASP, 2 runs (4 to 32 atoms): 101 to 4,370 s each on 16 vCPUs (AMD EPYC).", "r²SCAN and HSE06 levels of a strained layer in VASP, 2 runs (4 to 32 atoms): 68 to 2,565 s each on 16 vCPUs (AMD EPYC).", "r²SCAN levels of a strained layer, without and with spin–orbit coupling, in VASP, 2 runs (4 to 32 atoms): 26 to 1,207 s each on 16 vCPUs (AMD EPYC).", "r²SCAN relaxation of the superlattice in VASP (128 atoms): 4,897 s on 60 vCPUs (AMD EPYC)."]}